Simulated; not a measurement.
{"formula": "Bi2W2O9", "space_group": "Pbcn", "property": "point defect", "of": {"defect": "interstitial Bi"}, "method": {"name": "HSE06 supercell at one k-point, with the atoms held where r²SCAN left them after a search in PBEsol, and corrected for its size", "program": "VASP 6.6.1, with our DFT code for the band gap and the permittivities, and pydefect 0.10.1 for the correction", "known_error": "This sort of defect wasn't checked systematically, but donors' levels deeper than 0.1 eV were 0.3 eV from measured ones on average, and anion vacancies' 0.5 eV."}, "notes": ["Charges from +3 to −1 were calculated, in a supercell of 208 atoms whose images lie 10.9 Å apart. There, at one mean-value k-point, away from Γ, VASP relaxed 18 defect structures with PBEsol, and then, with r²SCAN, the best at each charge that the defect held. A relaxation stops, often at its first step in the second functional, once it is predicted to gain under 4 meV more in the first or 8 meV in the second, and that gain is counted. One that runs out of steps may have up to 50 meV left. The size correction (after Kumagai and Oba) uses a static permittivity of 31 to 56 by axis.", "The search stops at a charge of +3, though the defect has more electrons to lose. So a level may be missing where the Fermi level is low.", "Each charge's spin was chosen at a k-point that splits degenerate levels, and in PBEsol unless another came close there, so a higher one may be the true one. Only its likeliest places were calculated, so a lower one may have been missed. Only the nearest neighbours are listed, so longer bonds may be left out.", "In such a compound of Bi and W, HSE06's gap may be too wide as well as too narrow, and the levels' depths err with it."], "caution": "Some of these results are doubtful; see the notes after them.", "values": {"host_band_gap_eV": 3.57, "stable_charges": null, "transition_levels": [{"charges": "+3/0", "above_valence_band_eV": null, "below_conduction_band_eV": null}, {"charges": "0/-1", "above_valence_band_eV": null, "below_conduction_band_eV": null}]}, "structure": {"cell": {"a": 23.837, "b": 5.437, "c": 5.458}, "sites": [["Bi", "8d", 0.1963, 0.2282, 0.134], ["W", "8d", 0.0764, 0.2543, 0.6666], ["O", "4c", 0, 0.6911, 0.25], ["O", "8d", 0.0655, 0.0423, 0.4256], ["O", "8d", 0.0879, 0.4695, 0.9937], ["O", "8d", 0.1514, 0.1809, 0.7269], ["O", "8d", 0.2498, 0.0121, 0.414]], "relaxed_in": "r²SCAN", "starting_structure": "a measured one from the Crystallography Open Database"}, "ground_state": {"method": "r²SCAN", "program": "our DFT code", "energy_above_hull_meV_per_atom": 0, "magnetic_order": "none"}, "notes_on_the_results": {"notes": ["VASP then ran HSE06 on four of the defect's structures and on the perfect cell, with the atoms held. Those are the states that were stable in r²SCAN or might become so, and the hybrid hasn't tested any other charge. The valence-band top is the perfect cell's highest level, moved by r²SCAN's step from its k-point to the true top, and the gap of 3.6 eV is HSE06's by our DFT code. These values leave out spin–orbit coupling, which narrows the ground state's gap by 0.09 eV.", "As the Fermi level rises through the gap, the defect's charge seems to go from +3 to 0, then −1. (+3/0) isn't settled: at a charge of +2, the search for a trapped electron found only one that has at most a quarter of its orbital on any one atom, and whose depth this method can't give. Such a carrier can still be a small polaron that one atom shares with its neighbours. By r²SCAN or r²SCAN+rVV10, with the self-interaction taken out, most that we examined had over two thirds of their orbital on seven atoms. Whatever that state's energy, the charges +3 and +1 cross 2.70 eV above the valence-band top and 0.87 eV below the conduction-band bottom. The charge of 0 may not be stable at all, since the state at a charge of +2 may lie lower. (0/−1) isn't settled, and came out 2.87 eV above the valence-band top and 0.70 eV below the conduction-band bottom.", "Counting from the valence-band top, the study from r²SCAN's energies, in the same gap, has (+3/0) unsettled at 2.60 eV; (0/−1) at 2.79 eV. Not all of that study's levels are settled.", "At a charge of +3, it has 8 O at 2.32 to 2.80 Å. At a charge of 0, with one unpaired electron and 72% of the atoms' spin on six W, it has 6 O at 2.31 to 2.43 Å. At a charge of −1, it has 8 O at 2.34 to 2.85 Å.", "These further numbers aren't settled. By HSE06's own states, at +3, +1, 0 and −1, (+3/0) lies 0.89 eV below the conduction-band bottom.", "The remaining notes are on the crystal's structure and ground state.", "Without spin–orbit coupling, a wide gap in r²SCAN of an oxide of Bi is typically within about 10% of the measured edge of absorption."]}, "run_times": {"this_property": ["Our DFT code, r²SCAN single point (52 atoms, 18 k-points): 34 s on 4 vCPUs (AMD EPYC).", "Our DFT code, HSE06 single point with band energies (52 atoms, 18 k-points, bands at 4 k-points): 5.3 min on 32 vCPUs (AMD EPYC).", "Our DFT code, r²SCAN single point with band energies (52 atoms, 30 k-points, bands at 4 k-points): 18 s on 16 vCPUs (AMD EPYC).", "Our DFT code, r²SCAN DFPT Γ-point phonons, permittivity and Born charges with their ground state (52 atoms, 24 k-points, further k-points of its own for the field's response): 6.8 min on 16 vCPUs (AMD EPYC).", "pydefect, finite-size charge corrections, 31 runs: 3 to 12 s each on 4 vCPUs, summing to 2.4 min.", "Its runs, timed or not, include those on the perfect crystal, and the semilocal search for the defect's structures."]}}